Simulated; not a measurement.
{"formula": "Ca4NiSn8", "space_group": "Pmm2", "property": "electric field gradients and quadrupole couplings", "method": {"name": "r²SCAN", "program": "our DFT code", "known_error": "In our tests on 74 crystals, 83 quadrupole couplings of various elements lay typically 10% from the measured ones, and within 25% four times in five, though small ones can be far off."}, "notes": ["The gradients are for atoms at rest. Vzz is the tensor's principal value of largest size. A coupling is the size of eQVzz/h, for the isotope's tabulated quadrupole moment Q (Stone, IAEA, INDC(NDS)-0833, 2021). A site's number counts its element's sites in the structure's order.", "Spin–orbit coupling is left out, which can move the gradients at and beside Sn. In our tests it moved some heavy elements' by next to nothing, and Bi's in Bi₂Se₃ by over half.", "The gradient at Ni is less sure than the known error says. In our repeats of gradients over 0.3 × 10²¹ V/m² that passed our other checks, our DFT code's and VASP's sizes differed by over a quarter at 17 of 48 sites of Ni and 12 of 44 of Ir, against 4% of all others."], "caution": "Some of these results are doubtful; see the notes after them.", "values": {"sites": {"Ca1": {"Vzz_1e21_V_per_m2": 0.21, "asymmetry": 0.45, "Vzz_axis": "along c (towards a neighbouring Ni)", "isotope": "43Ca", "quadrupole_coupling_size_MHz": 0.207, "highest_NQR_line_MHz": 0.044}, "Ca2": {"Vzz_1e21_V_per_m2": -0.13, "asymmetry": 0.59, "Vzz_axis": "along a", "isotope": "43Ca", "quadrupole_coupling_size_MHz": 0.131, "highest_NQR_line_MHz": 0.027}, "Ca3": {"Vzz_1e21_V_per_m2": 0.49, "asymmetry": 0.1, "Vzz_axis": "along c", "isotope": "43Ca", "quadrupole_coupling_size_MHz": 0.486, "highest_NQR_line_MHz": 0.104}, "Ca4": {"Vzz_1e21_V_per_m2": -0.35, "asymmetry": 0.44, "Vzz_axis": "along a", "isotope": "43Ca", "quadrupole_coupling_size_MHz": 0.347, "highest_NQR_line_MHz": 0.073}, "Ni": {"Vzz_1e21_V_per_m2": -1.97, "asymmetry": 0.57, "isotope": "61Ni", "quadrupole_coupling_size_MHz": 7.71, "highest_NQR_line_MHz": 4.06}, "Sn1": {"Vzz_1e21_V_per_m2": -4.92, "asymmetry": 0.03}, "Sn2": {"Vzz_1e21_V_per_m2": 9.36, "asymmetry": 0.3}, "Sn3": {"Vzz_1e21_V_per_m2": -18.2, "asymmetry": 0.74}, "Sn4": {"Vzz_1e21_V_per_m2": 18.2, "asymmetry": 0.23}, "Sn5": {"Vzz_1e21_V_per_m2": -15.9, "asymmetry": 0.41}, "Sn6": {"Vzz_1e21_V_per_m2": 22.0, "asymmetry": 0.65}, "Sn7": {"Vzz_1e21_V_per_m2": -17.1, "asymmetry": 0.83}, "Sn8": {"Vzz_1e21_V_per_m2": 2.23, "asymmetry": 0.02}}}, "structure": {"cell": {"a": 4.498, "b": 4.645, "c": 16.286}, "sites": [["Ca", "1a", 0, 0, 0], ["Ca", "1b", 0, 0.5, 0.4888], ["Ca", "1c", 0.5, 0, 0.1827], ["Ca", "1d", 0.5, 0.5, 0.6933], ["Ni", "1a", 0, 0, 0.7917], ["Sn", "1a", 0, 0, 0.3398], ["Sn", "1a", 0, 0, 0.6387], ["Sn", "1b", 0, 0.5, 0.1581], ["Sn", "1b", 0, 0.5, 0.859], ["Sn", "1c", 0.5, 0, 0.5221], ["Sn", "1c", 0.5, 0, 0.8557], ["Sn", "1d", 0.5, 0.5, 0.0257], ["Sn", "1d", 0.5, 0.5, 0.3265]], "relaxed_in": "r²SCAN", "starting_structure": "a calculated one from the Alexandria database"}, "ground_state": {"method": "r²SCAN", "program": "our DFT code", "energy_above_hull_meV_per_atom": 83, "magnetic_order": "none"}, "notes_on_the_results": {"notes": ["At Ca1, a coarser mesh of k-points changes the gradient by 9%.", "At Ca2, a coarser mesh of k-points changes the gradient by 22%.", "At Ca3, a coarser mesh of k-points changes the gradient by 6%.", "At Ca4, a coarser mesh of k-points changes the gradient by 6%.", "At Ni, Sn1, Sn2, Sn3, Sn4, Sn5, Sn6, Sn7 and Sn8, a coarser mesh of k-points may change the gradient by up to a quarter, or by 0.04 × 10²¹ V/m² where it is small.", "Where the asymmetry is near 1, Vzz's sign and axis say little."]}, "run_times": {"this_property": ["Our DFT code, r²SCAN single point with electric field gradients, 2 runs (13 atoms): 31 s (256 k-points) and 50 s (594 k-points) on 16 vCPUs."]}}